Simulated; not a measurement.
{"formula": "Sc2Te2S2O13", "space_group": "P-1", "property": "relaxed structure and formation energy", "method": {"name": "r²SCAN", "program": "dft", "known_error": "On oxides and halides in our tests, it missed measured formation enthalpies by 0.07 eV per atom and volumes by 1% on average. Its competing phases and elements may have used any of our builds. Put on one zero, their energies agreed within 0.13 meV per atom in nine of ten, but about one magnetic run in fifty ended in another state."}, "notes": ["A learned potential took the relaxation's first steps, and DFT finished it. No distortion of lower symmetry was looked for, except any that an order of spins or orbitals brings, so the crystal may be unstable against one.", "The values with spin–orbit coupling rest on a further run, with no atom moved. All the others leave it out.", "The hull is built from a list of measured and predicted phases of these elements, in the same method. Most of those were relaxed by a learned potential and then loosely by DFT, which in a few left the potential's cell as it was.", "In our tests the cohesive energies of 22 transition metals missed by 0.4 eV per atom on average, and a compound carries its elements' errors in proportion.", "A label such as Sc1 counts that element's sites, in the structure's order.", "Our list of phases has no other structure of this formula, so none was compared.", "The gap in r²SCAN is typically 20 to 30% too narrow, by our tests."], "values": {"formation_energy_eV_per_atom": -2.029, "energy_above_hull_meV_per_atom": 0, "cohesive_energy_eV_per_atom": 4.95, "band_gap_eV": 4.21, "gap_is_direct": false, "least_direct_gap_eV": 4.24, "density_g_per_cm3": 4.01, "volume_Å3_per_atom": 13.46, "magnetic_order": "none", "formation_energy_with_spin_orbit_eV_per_atom": -2.024, "band_gap_with_spin_orbit_eV": 4.16, "least_direct_gap_with_spin_orbit_eV": 4.19, "dimensions_of_bonding": 3, "is_polar": false, "nearest_neighbours_Å": {"S–O": 1.46, "Te–O": 1.82, "Sc–O": 1.94}, "neighbours": {"Sc1": "6 O at 2.00 to 2.17 Å [ScO₆ octahedron, angles 80 to 106°]", "Sc2": "7 O at 1.94 to 2.40 Å [distorted ScO₇ pentagonal bipyramid]", "Te1": "3 O (1 at 1.86, 1 at 1.87 and 1 at 1.94 Å) [TeO₃ trigonal pyramid]", "Te2": "4 O at 1.82 to 2.14 Å", "S1 and S2": "4 O at 1.46 to 1.49 Å", "O1, O2, O4, O5, O6, O7, O10 and O13": "1 S at 1.46 to 1.49 Å and 1 Sc at 2.10 to 2.24 Å (S–O–Sc 138 to 164°)", "O3, O8 and O9": "1 Te at 1.82 to 1.87 Å and 1 Sc at 1.94 to 2.07 Å (Te–O–Sc 138 to 169°)", "O11 and O12": "2 Te at 1.92 to 2.14 Å and 1 Sc at 2.16 to 2.40 Å"}, "lowest_mixture_of_other_formulas": [{"formula": "Sc2(SO4)3", "space_group": "R-3c", "share_of_atoms": 0.597, "formation_energy_eV_per_atom": -2.247, "structure_is_from": "the Materials Project"}, {"formula": "Sc2Te5O13", "space_group": "P-1", "share_of_atoms": 0.351, "formation_energy_eV_per_atom": -1.791, "structure_is_from": "the Materials Project"}, {"formula": "TeO2", "space_group": "P4_32_12", "share_of_atoms": 0.053, "formation_energy_eV_per_atom": -1.056, "structure_is_from": "the Materials Project"}], "energy_above_that_mixture_meV_per_atom": -5}, "structure": {"cell": {"a": 5.188, "b": 7.994, "c": 12.943, "alpha": 89.32, "beta": 87.74, "gamma": 72.41}, "sites": [["Sc", "2i", 0.0925, 0.2326, 0.3809], ["Sc", "2i", 0.2317, 0.2271, 0.8743], ["Te", "2i", 0.4382, 0.5772, 0.3697], ["Te", "2i", 0.4573, 0.4416, 0.1185], ["S", "2i", 0.1155, 0.0836, 0.1278], ["S", "2i", 0.2679, 0.0746, 0.6207], ["O", "2i", 0.0452, 0.1917, 0.2232], ["O", "2i", 0.1069, 0.9873, 0.8938], ["O", "2i", 0.116, 0.5931, 0.1335], ["O", "2i", 0.1516, 0.9356, 0.5944], ["O", "2i", 0.1443, 0.1648, 0.717], ["O", "2i", 0.1517, 0.2022, 0.0439], ["O", "2i", 0.2093, 0.2097, 0.5374], ["O", "2i", 0.2503, 0.5686, 0.5717], ["O", "2i", 0.2987, 0.3977, 0.3352], ["O", "2i", 0.3692, 0.9412, 0.1407], ["O", "2i", 0.3879, 0.4042, 0.9598], ["O", "2i", 0.4114, 0.4179, 0.7693], ["O", "2i", 0.4374, 0.9968, 0.3692]], "relaxed_in": "r²SCAN", "before_relaxation": {"source": "a guess, made by putting other elements into another crystal's structure, and relaxing or resizing it with learned potentials", "space_group": "P-1", "cell": {"a": 5.21, "b": 8.031, "c": 12.987, "alpha": 89.2, "beta": 87.68, "gamma": 72.55}, "sites": [["Sc", "2i", 0.0955, 0.2301, 0.3801], ["Sc", "2i", 0.2277, 0.2285, 0.8742], ["Te", "2i", 0.444, 0.5729, 0.3684], ["Te", "2i", 0.4594, 0.4414, 0.1182], ["S", "2i", 0.1229, 0.0803, 0.128], ["S", "2i", 0.2657, 0.0775, 0.6203], ["O", "2i", 0.0556, 0.1893, 0.2224], ["O", "2i", 0.1006, 0.9895, 0.8922], ["O", "2i", 0.1189, 0.5938, 0.1336], ["O", "2i", 0.1461, 0.9393, 0.597], ["O", "2i", 0.1478, 0.1693, 0.7162], ["O", "2i", 0.1615, 0.1959, 0.0433], ["O", "2i", 0.2049, 0.2103, 0.5363], ["O", "2i", 0.2452, 0.5717, 0.5723], ["O", "2i", 0.3024, 0.3942, 0.3332], ["O", "2i", 0.3738, 0.9374, 0.1419], ["O", "2i", 0.3822, 0.4061, 0.9604], ["O", "2i", 0.403, 0.4215, 0.7704], ["O", "2i", 0.4402, 0.9946, 0.372]]}}, "notes_on_the_results": {"notes": ["Its formula gives only the ratio of its atoms. Judged by their distances, some form Te4O10 groups.", "Through its 6 O, Sc1 shares corners with 2 Te and 4 S. Through its 7 O, Sc2 shares an edge with 1 Te, and corners with 3 Te and 4 S. Through its 3 O, Te1 shares corners with 3 Sc and 1 Te (Te–O–Te 116°). Through its 4 O, Te2 shares edges with 1 Sc and 1 Te, and corners with 2 Sc and 1 Te (Te–O–Te 116°). Through its 4 O, each S shares corners with 4 Sc.", "The formation energy is relative to hcp Sc (ferromagnetic in r²SCAN, unlike the real metal; the moments lower that metal by about 40 meV per Sc atom), trigonal Te, orthorhombic S₈ and O₂ molecules.", "The relaxed crystal is itself among the listed phases, one built by analogy with a form of Tm₂Te₂S₂O₁₃.", "No moments survive from a start with parallel spins.", "The band gap is indirect, from a point near k = (0.41, 0.22, −0.21) to the zone-boundary point k = (0.5, 0.5, 0). At their nearest, the two edges' k-points lie 0.24 Å⁻¹ apart. The least direct gap lies at a point near k = (0.45, 0.31, −0.03). Here k is in the reciprocal axes of the conventional cell."]}, "run_times": {"relaxation_and_ground_state": ["The learned potential PET-MAD, first guess at the structure, which DFT may not use (38 atoms): 18 s on 4 vCPUs (Intel Xeon).", "r²SCAN single point, 3 runs (38 atoms): from 9 s (16 k-points) to 25 s (96 k-points) on 16 vCPUs (AMD EPYC), summing to 51 s.", "r²SCAN relaxation (38 atoms, 24 k-points, 8 steps): 27 s on 16 vCPUs (AMD EPYC).", "r²SCAN single point with band energies, 3 runs (38 atoms, 24 k-points): from 20 s (bands at 30 k-points) to 27 s (bands at 82 k-points) on 16 vCPUs (AMD EPYC), summing to 68 s.", "r²SCAN+SOC single point with band energies (38 atoms, 16 k-points, bands at 16 k-points): 34 s on 16 vCPUs (AMD EPYC).", "Together these used 49 vCPU-minutes."]}}